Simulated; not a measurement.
{"series": "Ions by the loss of NMe2 from TiF₃₋ₙ(NMe2)ₙ, in the gas", "what_changes": "the number of F ligands that NMe2 replaces, n", "about": "These values are gathered from the members' own records, and the series may have further members that aren't given here. A pair of members is compared in the methods that have both. The methods disagree on it if two put it in opposite orders, each by more than any stated margin, and it's otherwise too close to tell if one is within that margin. Signs are counted likewise. A percentage is null where the mean size is within the margin. Agreement between methods doesn't show that they're right.", "quantities": [{"quantity": "the threshold at 0 K of dissociative attachment, with the electron on what is lost, in eV", "methods_and_checks": ["A threshold is the least energy that an electron has to bring for the parts at rest, with no barrier or resonance calculated, and a negative one means that the step gives out energy. Single points in PySCF, in a triple-zeta basis with diffuse functions (quadruple zeta for CCSD(T)), on ωB97X-D3(BJ) structures, with a shared spin–orbit shift and, unless the value is vertical, zero-point energy. A member may never have been made. Each ion has the lowest form that any start reached. Other isomers weren't searched for, and may lie lower. Thresholds of attachment aren't checked against measurements."], "members": [{"member": "e⁻ + TiF2(NMe2) → TiF2 + NMe2⁻", "ωB97M-V": 3.12, "PBE0-D3(BJ)": 3.18, "r²SCAN-D4": 3.26, "B2GP-PLYP-D3(BJ)": 3.25, "CCSD(T)": 3.4}, {"member": "e⁻ + Ti(NMe2)3 → Ti(NMe2)2 + NMe2⁻", "ωB97M-V": 3.1, "PBE0-D3(BJ)": 3.04, "r²SCAN-D4": 3.01, "B2GP-PLYP-D3(BJ)": 3.2}], "agreement": {"margin": 0.05, "all methods": {"on_each_member's_sign": {"agree": 2, "disagree": 0}, "on_each_pair's_order": {"agree": 0, "disagree": 0, "too_close_to_tell": 1}}, "PBE0-D3(BJ) against ωB97M-V": {"on_each_member's_sign": {"agree": 2, "disagree": 0}, "on_each_pair's_order": {"agree": 0, "disagree": 0, "too_close_to_tell": 1}, "mean_difference": 0.0, "mean_absolute_difference_as_percent_of_the_mean_size": 1.9, "mean_absolute_difference_in_changes_between_members_as_percent_of_their_mean_size": null}, "r²SCAN-D4 against ωB97M-V": {"on_each_member's_sign": {"agree": 2, "disagree": 0}, "on_each_pair's_order": {"agree": 0, "disagree": 0, "too_close_to_tell": 1}, "mean_difference": 0.025, "mean_absolute_difference_as_percent_of_the_mean_size": 3.7, "mean_absolute_difference_in_changes_between_members_as_percent_of_their_mean_size": null}, "B2GP-PLYP-D3(BJ) against ωB97M-V": {"on_each_member's_sign": {"agree": 2, "disagree": 0}, "on_each_pair's_order": {"agree": 0, "disagree": 0, "too_close_to_tell": 1}, "mean_difference": 0.115, "mean_absolute_difference_as_percent_of_the_mean_size": 3.7, "mean_absolute_difference_in_changes_between_members_as_percent_of_their_mean_size": null}}}, {"quantity": "the threshold at 0 K of dissociative ionisation, in eV", "methods_and_checks": ["A threshold is the least energy that an electron has to bring for the parts at rest, with no barrier or resonance calculated, and a negative one means that the step gives out energy. Single points in PySCF, in a triple-zeta basis with diffuse functions (quadruple zeta for CCSD(T)), on ωB97X-D3(BJ) structures, with a shared spin–orbit shift and, unless the value is vertical, zero-point energy. A member may never have been made. Each ion has the lowest form that any start reached. Other isomers weren't searched for, and may lie lower. The check that follows covers only the members that are marked as within it. On 16 measured thresholds of dissociative ionisation (of halomethanes, three hydrides and three carbonyls), ωB97M-V is off by a mean of 0.25 eV (2.1%), which passes the limit of 3% that was set beforehand, as do its trends."], "members": [{"member": "e⁻ + TiF2(NMe2) → TiF2⁺ + NMe2 + 2 e⁻", "note": "ωB97M-V is 0.36 eV from CCSD(T) for this value, so the main value is unsure.", "ωB97M-V": 11.43, "PBE0-D3(BJ)": 11.47, "r²SCAN-D4": 11.53, "B2GP-PLYP-D3(BJ)": 11.61, "CCSD(T)": 11.79}, {"member": "e⁻ + Ti(NMe2)3 → Ti(NMe2)2⁺ + NMe2 + 2 e⁻", "ωB97M-V": 9.27, "PBE0-D3(BJ)": 9.16, "r²SCAN-D4": 9.18, "B2GP-PLYP-D3(BJ)": 9.32}], "agreement": {"margin": 0.05, "all methods": {"on_each_member's_sign": {"agree": 2, "disagree": 0}, "on_each_pair's_order": {"agree": 1, "disagree": 0}}, "PBE0-D3(BJ) against ωB97M-V": {"on_each_member's_sign": {"agree": 2, "disagree": 0}, "on_each_pair's_order": {"agree": 1, "disagree": 0}, "mean_difference": -0.035, "mean_absolute_difference_as_percent_of_the_mean_size": 0.7, "mean_absolute_difference_in_changes_between_members_as_percent_of_their_mean_size": 6.9}, "r²SCAN-D4 against ωB97M-V": {"on_each_member's_sign": {"agree": 2, "disagree": 0}, "on_each_pair's_order": {"agree": 1, "disagree": 0}, "mean_difference": 0.005, "mean_absolute_difference_as_percent_of_the_mean_size": 0.9, "mean_absolute_difference_in_changes_between_members_as_percent_of_their_mean_size": 8.8}, "B2GP-PLYP-D3(BJ) against ωB97M-V": {"on_each_member's_sign": {"agree": 2, "disagree": 0}, "on_each_pair's_order": {"agree": 1, "disagree": 0}, "mean_difference": 0.115, "mean_absolute_difference_as_percent_of_the_mean_size": 1.1, "mean_absolute_difference_in_changes_between_members_as_percent_of_their_mean_size": 6.0}}}, {"quantity": "the threshold at 0 K of dissociative attachment, with the electron on what remains, in eV", "methods_and_checks": ["A threshold is the least energy that an electron has to bring for the parts at rest, with no barrier or resonance calculated, and a negative one means that the step gives out energy. Single points in PySCF, in a triple-zeta basis with diffuse functions (quadruple zeta for CCSD(T)), on ωB97X-D3(BJ) structures, with a shared spin–orbit shift and, unless the value is vertical, zero-point energy. A member may never have been made. Each ion has the lowest form that any start reached. Other isomers weren't searched for, and may lie lower. Thresholds of attachment aren't checked against measurements."], "members": [{"member": "e⁻ + TiF2(NMe2) → TiF2⁻ + NMe2", "ωB97M-V": 2.52, "PBE0-D3(BJ)": 2.74, "r²SCAN-D4": 2.83, "B2GP-PLYP-D3(BJ)": 2.73, "CCSD(T)": 2.81}, {"member": "e⁻ + Ti(NMe2)3 → Ti(NMe2)2⁻ + NMe2", "note": "In the reference determinant of B2GP-PLYP-D3(BJ), Ti(NMe2)2⁻ is a mixture of spins (⟨S²⟩ is 1.41, against 0.75 for a pure doublet), which makes B2GP-PLYP-D3(BJ) less sure.", "ωB97M-V": 3.17, "PBE0-D3(BJ)": 3.19, "r²SCAN-D4": 3.22, "B2GP-PLYP-D3(BJ)": 3.49}], "agreement": {"margin": 0.05, "all methods": {"on_each_member's_sign": {"agree": 2, "disagree": 0}, "on_each_pair's_order": {"agree": 1, "disagree": 0}}, "PBE0-D3(BJ) against ωB97M-V": {"on_each_member's_sign": {"agree": 2, "disagree": 0}, "on_each_pair's_order": {"agree": 1, "disagree": 0}, "mean_difference": 0.12, "mean_absolute_difference_as_percent_of_the_mean_size": 4.2, "mean_absolute_difference_in_changes_between_members_as_percent_of_their_mean_size": 30.8}, "r²SCAN-D4 against ωB97M-V": {"on_each_member's_sign": {"agree": 2, "disagree": 0}, "on_each_pair's_order": {"agree": 1, "disagree": 0}, "mean_difference": 0.18, "mean_absolute_difference_as_percent_of_the_mean_size": 6.3, "mean_absolute_difference_in_changes_between_members_as_percent_of_their_mean_size": 40.0}, "B2GP-PLYP-D3(BJ) against ωB97M-V": {"on_each_member's_sign": {"agree": 2, "disagree": 0}, "on_each_pair's_order": {"agree": 1, "disagree": 0}, "mean_difference": 0.265, "mean_absolute_difference_as_percent_of_the_mean_size": 9.3, "mean_absolute_difference_in_changes_between_members_as_percent_of_their_mean_size": 16.9}}}]}